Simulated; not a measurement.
{"formula": "C13H13CuKN2O3S", "space_group": "P-1", "property": "magnetic ground state among collinear orders", "method": {"name": "r²SCAN+rVV10", "program": "dft", "known_error": "On insulators without a U in our tests, it told rightly whether a magnet has a net moment or is an antiferromagnet in 124 of 135, missed measured ordered moments by 0.4 μB on average, and gave an order to 9 of 22 that really have none. Its competing phases and elements may have used any of our builds. Put on one zero, their energies agreed within 0.13 meV per atom in nine of ten, but about one magnetic run in fifty ended in another state."}, "notes": ["The moments are spins alone, and a site's is that within a sphere whose radius is about 0.4 of its atom's shortest bond.", "A label such as O1 counts that element's sites, in the structure's order.", "r²SCAN binds monovalent Cu in oxides too weakly against divalent Cu and the metal, by about 0.1 eV for each Cu atom in our test against measurement. So it makes Cu₂O unstable against CuO and Cu, though the real one is stable.", "Without a U, the gap in r²SCAN+rVV10 of a compound with moments on an open d shell can be several times too narrow."], "caution": "Some of these results are doubtful; see the notes after them.", "structure": {"cell": {"a": 8.367, "b": 9.53, "c": 9.872, "alpha": 75.9, "beta": 72.57, "gamma": 69.68}, "sites": [["K", "2i", 0.1221, 0.1694, 0.4312], ["Cu", "2i", 0.3299, 0.4485, 0.4163], ["C", "2i", 0.0393, 0.4315, 0.6691], ["C", "2i", 0.0352, 0.9254, 0.8373], ["C", "2i", 0.1035, 0.7728, 0.8311], ["C", "2i", 0.1418, 0.0195, 0.7664], ["C", "2i", 0.2773, 0.709, 0.7564], ["C", "2i", 0.2909, 0.7523, 0.3897], ["C", "2i", 0.3129, 0.9615, 0.6929], ["C", "2i", 0.3293, 0.2221, 0.9465], ["C", "2i", 0.3314, 0.5494, 0.7557], ["C", "2i", 0.3752, 0.7634, 0.0602], ["C", "2i", 0.3875, 0.8043, 0.686], ["C", "2i", 0.4744, 0.6951, 0.2942], ["C", "2i", 0.4844, 0.7921, 0.1433], ["O", "2i", 0.2098, 0.6537, 0.4559], ["O", "2i", 0.2267, 0.8881, 0.4008], ["O", "2i", 0.4503, 0.2442, 0.3841], ["N", "2i", 0.159, 0.3773, 0.5788], ["N", "2i", 0.4871, 0.4678, 0.7016], ["H", "2i", 0.0245, 0.6969, 0.8855], ["H", "2i", 0.0976, 0.0277, 0.1035], ["H", "2i", 0.0889, 0.1403, 0.7696], ["H", "2i", 0.2281, 0.495, 0.8052], ["H", "2i", 0.2466, 0.2057, 0.8882], ["H", "2i", 0.2417, 0.77, 0.1229], ["H", "2i", 0.2666, 0.332, 0.9832], ["H", "2i", 0.3326, 0.1366, 0.0431], ["H", "2i", 0.3682, 0.846, 0.9621], ["H", "2i", 0.3949, 0.0349, 0.6375], ["H", "2i", 0.4338, 0.6507, 0.0287], ["H", "2i", 0.426, 0.9079, 0.1679], ["H", "2i", 0.4337, 0.2859, 0.6577], ["S", "2i", 0.125, 0.4976, 0.2067]], "relaxed_in": "r²SCAN+rVV10", "starting_structure": "a measured one from the Crystallography Open Database"}, "values": {"magnetic_order": "ferromagnetic", "kind_of_order_is_decided_in_this_method": false, "net_moment_μB_per_formula_unit": 1.0, "magnetisation_T": 0.034, "site_moments_μB": {"Cu": 0.63, "O1": 0.06, "O3": 0.07, "N2": 0.06}, "list_of_orders": [{"order": "spins opposed in all of the Cu–Cu pairs at 4.16 Å, all at 5.07 Å, none at 7.79 Å and all at 7.93 Å", "energy_meV_per_magnetic_atom": -0.1}, {"order": "spins opposed in none of the Cu–Cu pairs at 4.16 Å, none at 5.07 Å, all at 7.79 Å and all at 7.93 Å", "energy_meV_per_magnetic_atom": -0.1}, {"order": "spins opposed in all of the Cu–Cu pairs at 4.16 Å, all at 5.07 Å, all at 7.79 Å and all at 7.93 Å", "energy_meV_per_magnetic_atom": -0.1}, {"order": "spins opposed in none of the Cu–Cu pairs at 4.16 Å, all at 5.07 Å, all at 7.79 Å and all at 7.93 Å", "energy_meV_per_magnetic_atom": -0.1}, {"order": "parallel spins", "energy_meV_per_magnetic_atom": 0}]}, "ground_state": {"method": "r²SCAN+rVV10", "program": "dft", "energy_above_hull_meV_per_atom": 183}, "notes_on_the_results": {"notes": ["By their coarse meshes of k-points, the list's energies can be several meV off.", "The lowest orders that were compared lie within 1 meV per magnetic atom of each other, so in this method the crystal would order only below about 10 K, if at all, unless other pairs of spins couple more strongly.", "The magnetic order is undecided, since the lowest states are too close to rank with confidence. One of them has opposed spins and no net moment, and the values are for another.", "No state is clearly lower than this one, of those found from 17 collinear starts. The list's distances and energies, per Cu, are from rougher runs with fewer k-points, on the structure relaxed from parallel spins. With the two compared states relaxed and with the full k-points, the lowest of them lies 0.1 meV per Cu below this state, which is too little to count. The list leaves out further states, from −0.1 up."]}}